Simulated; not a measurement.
{"formula": "Sr4IrO6", "space_group": "R-3c", "property": "phonon spectrum", "method": {"name": "harmonic phonons by finite displacements in r²SCAN", "program": "The DFT code for the forces and phonopy 4.13 for the interpolation, with our own scripts for the force constants and sums", "known_error": "In our tests of r²SCAN on magnetic insulators, mostly with a U, the highest optical frequency at Γ, without any longitudinal shift, was typically 1% from the measured one and at worst 35% (17 crystals), and the entropy, which lacks the spins' part, up to 22% too low (4)."}, "notes": ["The force constants are from frozen waves at 6 distinct wavevectors, on a superlattice that is at least 13 Å across.", "The k-mesh stands for a supercell 39 Å across, and not the 48 or more that we aim at in a metal, to keep within our limits on one calculation's memory and time.", "Its magnetic state has less symmetry than its space group, as has any distortion that comes with it, which can split modes, and where it makes two kinds of one named point, the softer is listed.", "The sums over the modes are given whether or not the crystal survives to each temperature, and leave out anharmonicity, thermal expansion and the spins' part.", "An instability between the calculated wavevectors could be missed, as could a weak one to a uniform strain.", "The Debye temperature is that of a Debye spectrum with the same mean frequency, and can lie far from the usual one, which rests on the sound waves.", "The dispersion's lines are in the reciprocal axes of the conventional cell, and run from Γ up to the wave that doubles the primitive cell. A point with * is interpolated, which is least sure for the lowest branches, and can make a real mode imaginary. The moments make some equivalent directions unlike. Each line is only one of those, and its indices don't say which. Without the LO–TO splitting, its longitudinal modes may be too low at ζ = 0, and any interpolated point is less sure.", "Wavevectors q are in the reciprocal axes of the conventional cell.", "The values leave out spin–orbit coupling.", "The remaining notes are on the crystal's structure and ground state.", "The magnetic orders were compared without spin–orbit coupling, which is strong on Ir, and can change which is lowest.", "r²SCAN can choose the wrong magnetic order, or give one to a crystal that really has none."], "caution": "Some of these results are doubtful; see the notes after them.", "structure": {"cell": {"a": 9.759, "c": 11.85}, "sites": [["Sr", "6a", 0, 0, 0.25], ["Sr", "18e", 0.3659, 0, 0.25], ["Ir", "6b", 0, 0, 0], ["O", "36f", 0.0269, 0.1846, 0.4008]], "relaxed_in": "r²SCAN", "starting_structure": "a measured one from the Crystallography Open Database"}, "values": {"has_imaginary_modes": false, "highest_frequency_cm-1": 585, "optical_frequencies_at_gamma_cm-1": [81, 83, 104, 104, 108, 112, 114, 115, 120, 121, 123, 130, 134, 134, 146, 151, 153, 156, 158, 167, 169, 178, 179, 180, 182, 189, 206, 223, 225, 247, 250, 262, 286, 291, 294, 301, 308, 327, 329, 343, 347, 364, 375, 377, 378, 381, 391, 408, 411, 429, 434, 444, 447, 453, 454, 468, 475, 494, 507, 509, 512, 514, 585], "frequencies_at_zone_boundary_cm-1": {"q = (1/2, 0, 1/2)": [55, 59, 69, 70, 106, 106, 109, 110, 116, 117, 119, 119, 121, 121, 125, 126, 131, 135, 140, 141, 160, 161, 168, 169, 174, 175, 176, 181, 202, 202, 217, 219, 254, 259, 264, 268, 290, 296, 315, 316, 322, 325, 353, 356, 364, 364, 380, 386, 392, 397, 397, 402, 428, 438, 441, 450, 457, 459, 469, 471, 496, 496, 502, 506, 562, 570], "q = (0, 1/2, 1)": [71, 72, 86, 87, 95, 99, 101, 103, 108, 109, 118, 124, 124, 129, 131, 134, 137, 140, 145, 153, 157, 157, 160, 160, 168, 171, 173, 185, 189, 197, 202, 227, 245, 252, 261, 281, 293, 295, 309, 317, 338, 340, 342, 350, 360, 371, 378, 380, 391, 398, 399, 409, 422, 430, 440, 448, 448, 453, 464, 483, 487, 508, 512, 518, 553, 573], "q = (0, 0, 3/2)": [89, 89, 95, 95, 101, 101, 108, 108, 110, 110, 115, 115, 122, 122, 124, 124, 144, 144, 152, 152, 157, 157, 163, 163, 166, 166, 168, 168, 192, 192, 218, 218, 247, 247, 260, 260, 303, 303, 324, 324, 330, 330, 349, 349, 358, 358, 385, 385, 386, 386, 399, 399, 425, 425, 440, 440, 456, 456, 475, 475, 514, 514, 532, 532, 545, 545]}, "dispersion_cm-1": {"(ζ, 0, 0)": {"ζ = 0": [0, 0, 0, 81, 83, 104, 105, 108, 112, 114, 115, 120, 121, 123, 130, 134, 134, 146, 151, 153, 156, 158, 167, 169, 178, 179, 180, 182, 189, 206, 223, 225, 247, 250, 262, 286, 291, 294, 301, 308, 327, 329, 343, 347, 364, 375, 377, 379, 381, 391, 408, 411, 429, 434, 444, 447, 453, 454, 468, 475, 494, 507, 509, 513, 514, 585], "ζ = 3/4*": [69, 78, 80, 83, 99, 100, 104, 105, 108, 112, 114, 117, 121, 129, 129, 132, 138, 145, 146, 152, 157, 162, 164, 164, 172, 174, 176, 176, 189, 198, 202, 229, 238, 253, 256, 278, 291, 303, 310, 325, 328, 332, 353, 353, 355, 367, 379, 382, 385, 396, 400, 405, 428, 434, 443, 447, 450, 459, 470, 476, 490, 495, 528, 528, 546, 563], "ζ = 3/2": [71, 72, 86, 87, 95, 99, 101, 103, 108, 109, 118, 124, 124, 129, 131, 134, 137, 140, 145, 153, 157, 157, 160, 160, 168, 171, 173, 185, 189, 197, 202, 227, 245, 252, 261, 281, 293, 295, 309, 317, 338, 340, 342, 350, 360, 371, 378, 380, 391, 398, 399, 409, 422, 430, 440, 448, 448, 453, 464, 483, 487, 508, 512, 518, 553, 573]}, "(ζ, ζ, 0)": {"ζ = 0": [0, 0, 0, 81, 83, 104, 105, 108, 112, 114, 115, 120, 121, 123, 130, 134, 134, 146, 151, 153, 156, 158, 167, 169, 178, 179, 180, 182, 189, 206, 223, 225, 247, 250, 262, 286, 291, 294, 301, 308, 327, 329, 343, 347, 364, 375, 377, 379, 381, 391, 408, 411, 429, 434, 444, 447, 453, 454, 468, 475, 494, 507, 509, 513, 514, 585], "ζ = 1/3*": [55, 64, 76, 91, 93, 97, 99, 107, 112, 114, 117, 120, 121, 124, 128, 134, 138, 141, 143, 156, 159, 163, 165, 167, 170, 171, 176, 183, 198, 199, 203, 227, 241, 252, 264, 287, 289, 295, 306, 317, 328, 335, 347, 356, 362, 364, 380, 383, 389, 394, 398, 409, 421, 441, 443, 445, 455, 462, 463, 474, 488, 500, 513, 531, 539, 574], "ζ = 1/2": [72, 73, 86, 87, 93, 93, 99, 105, 107, 113, 120, 122, 123, 131, 134, 137, 139, 141, 145, 151, 155, 159, 161, 166, 168, 173, 174, 186, 190, 198, 201, 227, 242, 249, 266, 283, 292, 297, 302, 323, 334, 342, 345, 350, 357, 371, 378, 386, 388, 393, 397, 409, 418, 442, 443, 445, 455, 456, 463, 476, 485, 502, 521, 536, 545, 568]}, "(0, 0, ζ)": {"ζ = 0": [0, 0, 0, 81, 83, 104, 105, 108, 112, 114, 115, 120, 121, 123, 130, 134, 134, 146, 151, 153, 156, 158, 167, 169, 178, 179, 180, 182, 189, 206, 223, 225, 247, 250, 262, 286, 291, 294, 301, 308, 327, 329, 343, 347, 364, 375, 377, 379, 381, 391, 408, 411, 429, 434, 444, 447, 453, 454, 468, 475, 494, 507, 509, 513, 514, 585], "ζ = 3/4*": [62, 62, 83, 86, 98, 99, 105, 107, 108, 109, 109, 119, 120, 124, 134, 136, 139, 144, 150, 152, 158, 160, 160, 166, 167, 169, 179, 183, 184, 203, 211, 227, 248, 254, 261, 270, 283, 305, 315, 315, 332, 334, 348, 355, 358, 368, 380, 383, 390, 395, 404, 404, 430, 436, 438, 448, 450, 458, 464, 474, 490, 492, 510, 543, 545, 565], "ζ = 3/2": [89, 89, 95, 95, 101, 101, 108, 108, 110, 110, 115, 115, 122, 122, 124, 124, 144, 144, 152, 152, 157, 157, 163, 163, 166, 166, 168, 168, 192, 192, 218, 218, 247, 247, 260, 260, 303, 303, 324, 324, 330, 330, 349, 349, 358, 358, 385, 385, 386, 386, 399, 399, 425, 425, 440, 440, 456, 456, 475, 475, 514, 514, 532, 532, 545, 545]}}, "density_of_states": {"bin_width_cm-1": 40, "percent_of_modes": [0, 4, 14, 14, 12, 4, 5, 6, 8, 9, 6, 9, 5, 3, 1]}, "mean_frequency_cm-1": 270, "mean_frequency_by_element_cm-1": {"Sr": 143, "Ir": 184, "O": 370}, "debye_temperature_of_the_mean_frequency_K": 519, "widest_gap_cm-1": 8, "branch_groups": [{"branches": 32, "range_cm-1": [0, 229], "kinetic_energy_percent": {"Sr": 73, "Ir": 15, "O": 12}}, {"branches": 20, "range_cm-1": [236, 411], "kinetic_energy_percent": {"O": 94}}, {"branches": 14, "range_cm-1": [419, 585], "kinetic_energy_percent": {"O": 94}}], "zero_point_energy_meV_per_atom": 50.3, "vibrational_free_energy_meV_per_atom": {"50 K": 50, "100 K": 48, "200 K": 35, "298 K": 14, "600 K": -90, "1000 K": -286}, "vibrational_entropy_J_per_K_mol_atoms": {"50 K": 1.8, "100 K": 6.9, "200 K": 16.8, "298 K": 24.6, "600 K": 40.6, "1000 K": 52.9}, "isochoric_heat_capacity_J_per_K_mol_atoms": {"50 K": 4.3, "100 K": 10.6, "200 K": 18.0, "298 K": 21.2, "600 K": 23.9, "1000 K": 24.5}, "isochoric_specific_heat_at_298_K_J_per_g_K": 0.364, "mean_on_site_force_constant_N_per_m": {"Sr": 123, "Ir": 566, "O": 140}, "rms_displacement_along_one_axis_at_298_K_Å": {"Sr": 0.08, "Ir": 0.058, "O": 0.086}, "rms_displacement_along_one_axis_at_0_K_Å": {"Sr": 0.039, "Ir": 0.026, "O": 0.058}, "rms_displacement_by_axis_at_298_K_Å": {"Sr": {"c": 0.076, "perpendicular to c": 0.082}, "Ir": {"c": 0.054, "perpendicular to c": 0.06}, "O": {"c": 0.079, "perpendicular to c": 0.089}}}, "ground_state": {"method": "r²SCAN", "program": "dft", "energy_above_hull_meV_per_atom": 0, "magnetic_order": "ferromagnetic", "kind_of_order_is_decided_in_this_method": false}, "notes_on_the_results": {"notes": ["With so small a gap the electrons are smeared by 0.15 eV, as a metal's are, which can put some of them across it.", "The band gap in r²SCAN is too small for Born charges, so the LO–TO splitting is left out near Γ, and the top of each band of modes may be too low. So may the highest frequency, and any gap between the bands may be too wide or not be real.", "The zone's boundary is listed only where a wave doubles the cell. The softest mode there has 65% of its kinetic energy on Sr, 22% on Ir and 13% on O, and moves the atoms mostly perpendicular to c.", "The forces are those of its calculated ferromagnetic order at 0 K.", "The remaining notes are on the crystal's structure and ground state.", "The magnetic order is undecided, since the lowest states are too close to rank with confidence.", "The gap depends on the order: in r²SCAN and on the same k-points, another state, with opposed spins and no net moment, has a gap that is 0.13 eV wider.", "A distortion to a lower symmetry strains the crystal by up to 0.9% and shifts atoms by up to 0.04 Å, which is averaged out in the structure that is given.", "Without a U, the gap in r²SCAN of a compound with moments on an open d shell can be several times too narrow."]}, "run_times": {"this_property": ["r²SCAN single point, 161 runs (spin-polarised): from 27 s (22 atoms, 128 k-points) to 3.9 min (44 atoms, 64 k-points) on 16 vCPUs, summing to 5.2 h.", "phonopy, phonon spectrum and thermal properties from given force constants (22 atoms): 3 s on 4 vCPUs (AMD EPYC).", "phonopy, phonon density of states from given force constants (22 atoms): 2 s on 4 vCPUs (AMD EPYC).", "phonopy, phonon dispersion from given force constants (22 atoms): 2 s on 4 vCPUs (AMD EPYC).", "Together these used 84 vCPU-hours."]}}